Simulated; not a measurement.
{"formula": "Ca4RuIr2", "space_group": "C2/m", "property": "Mössbauer parameters", "of": {"nucleus": "193Ir"}, "method": {"name": "r²SCAN", "program": "dft", "known_error": "These runs use's own PAW data, which differ from the ground state's."}, "notes": ["Spin–orbit coupling is left out, which can move the gradients at and beside Ir. In our tests it moved some heavy elements' by next to nothing, and Bi's in Bi₂Se₃ by over half."], "structure": {"cell": {"a": 11.317, "b": 4.992, "c": 7.364, "beta": 129.61}, "sites": [["Ca", "4i", 0.3277, 0, 0.4498], ["Ca", "4i", 0.3406, 0, 0.9754], ["Ru", "2a", 0, 0, 0], ["Ir", "4i", 0.0026, 0, 0.6701]], "relaxed_in": "r²SCAN", "starting_structure": "a guess, made by putting other elements into another crystal's structure, and relaxing or resizing it with learned potentials"}, "values": {"sites": {"Ir": {"isomer_shift_mm_per_s": 2.34, "quadrupole_splitting_mm_per_s": 1.71, "Vzz_1e21_V_per_m2": 11.1, "asymmetry": 0.06, "Vzz_axis": "along c (along its bonds to Ir and Ru)"}}}, "ground_state": {"method": "r²SCAN", "program": "dft", "energy_above_hull_meV_per_atom": 2, "magnetic_order": "none"}, "notes_on_the_results": {"notes": ["The parameters are for atoms at rest. Velocities are for the γ ray of 73 keV. The splitting has the sign of eQVzz, for the ground level's tabulated quadrupole moment Q of +751 mb (Stone, IAEA, INDC(NDS)-0833, 2021).", "By Löwdin's projections in the DFT code, Ir's d orbitals hold 8.08 electrons, and dxy + dx²−y² − (dxz + dyz)/2 − dz² is +0.48, with z along the axis of Vzz. These counts move charge from anions to cations, so they compare only between sites with like neighbours, and to about 0.03 electron. A positive imbalance makes Vzz more positive, but uneven p orbitals, which aren't counted, often outweigh it.", "The isomer shift is against Ir metal, from the density at the nucleus by a straight line that is fitted to the measured shifts of 7 sites. So few sites make the known error itself unsure, and five of them are complex ions, which we calculated in salts of our own choice."]}, "run_times": {"this_property": ["r²SCAN single point with electric field gradients (7 atoms, 2,673 k-points): 91 s on 16 vCPUs (Intel Xeon).", "r²SCAN single point with electric field gradients on a coarser k-mesh as a check (7 atoms, 1,176 k-points): 1.8 min on 4 vCPUs (Intel Xeon).", "r²SCAN single point (7 atoms, 560 k-points): 11 s on 16 vCPUs (AMD EPYC).", "Together these used 34 vCPU-minutes."]}}